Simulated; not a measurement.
{"formula": "CaPdPtAl2", "space_group": "P4/nmm", "property": "relaxed structure and formation energy", "method": {"name": "r²SCAN", "program": "dft", "known_error": "On alloys and other crystals with few anions or none in our tests, it missed measured formation enthalpies by 0.05 eV per atom and volumes by 1.5% on average. Its competing phases and elements may have used any of our builds. Put on one zero, their energies agreed within 0.13 meV per atom in nine of ten, but about one magnetic run in fifty ended in another state."}, "notes": ["A learned potential took the relaxation's first steps, and DFT finished it. No distortion of lower symmetry was looked for, except any that an order of spins or orbitals brings, so the crystal may be unstable against one.", "The values with spin–orbit coupling rest on a further run, with no atom moved. All the others leave it out.", "The hull is built from a list of measured and predicted phases of these elements, in the same method. Most of those were relaxed by a learned potential and then loosely by DFT, which in a few left the potential's cell as it was.", "In our tests the cohesive energies of 22 transition metals missed by 0.4 eV per atom on average, and a compound carries its elements' errors in proportion.", "The states at the Fermi level are averaged over about 0.1 eV.", "A label such as Al1 counts that element's sites, in the structure's order.", "Our list of phases has no other structure of this formula, so none was compared."], "structure": {"origin_choice": 2, "cell": {"a": 4.303, "c": 10.117}, "sites": [["Ca", "2c", 0.25, 0.25, 0.2477], ["Pd", "2a", 0.75, 0.25, 0], ["Pt", "2c", 0.25, 0.25, 0.6325], ["Al", "2b", 0.75, 0.25, 0.5], ["Al", "2c", 0.25, 0.25, 0.8759]], "relaxed_in": "r²SCAN", "before_relaxation": {"source": "a guess, made by putting other elements into a known structure and scaling its cell", "space_group": "P4/nmm", "origin_choice": 2, "cell": {"a": 4.435, "c": 9.814}, "sites": [["Ca", "2c", 0.25, 0.25, 0.2392], ["Pd", "2a", 0.75, 0.25, 0], ["Pt", "2c", 0.25, 0.25, 0.6275], ["Al", "2b", 0.75, 0.25, 0.5], ["Al", "2c", 0.25, 0.25, 0.8823]]}}, "values": {"formation_energy_eV_per_atom": -0.989, "energy_above_hull_meV_per_atom": 2, "cohesive_energy_eV_per_atom": 4.8, "band_gap_eV": 0.0, "states_at_fermi_level_per_eV_per_atom": 0.45, "unenhanced_sommerfeld_coefficient_mJ_per_K2_per_mol_of_atoms": 1.07, "density_g_per_cm3": 7.01, "volume_Å3_per_atom": 18.74, "magnetic_order": "none", "formation_energy_with_spin_orbit_eV_per_atom": -0.98, "band_gap_with_spin_orbit_eV": 0.0, "states_at_fermi_level_with_spin_orbit_per_eV_per_atom": 0.43, "dimensions_of_bonding": 3, "is_polar": false, "nearest_neighbours_Å": {"Pt–Al": 2.46, "Pd–Al": 2.49, "Ca–Pt": 3.28}, "neighbours": {"Ca": "4 Pt at 3.28 Å, 8 Al (4 at 3.29 and 4 at 3.34 Å) and 4 Pd at 3.30 Å", "Pd": "4 Al at 2.49 Å, 4 Pd at 3.04 Å and 4 Ca at 3.30 Å [distorted cuboctahedron]", "Pt": "5 Al (1 at 2.46 and 4 at 2.54 Å) and 4 Ca at 3.28 Å", "Al1": "4 Pt at 2.54 Å, 4 Al at 3.04 Å and 4 Ca at 3.34 Å [distorted cuboctahedron]", "Al2": "1 Pt at 2.46 Å, 4 Pd at 2.49 Å and 4 Ca at 3.29 Å"}, "lowest_mixture_of_other_formulas": [{"formula": "CaPtAl", "space_group": "Pnma", "share_of_atoms": 0.6, "formation_energy_eV_per_atom": -1.034, "structure_is_from": "the Materials Project"}, {"formula": "PdAl", "space_group": "P2_13", "share_of_atoms": 0.4, "formation_energy_eV_per_atom": -0.926, "structure_is_from": "the Materials Project"}], "energy_above_that_mixture_meV_per_atom": 2}, "notes_on_the_results": {"notes": ["The formation energy is relative to fcc Ca, fcc Pd (ferromagnetic in r²SCAN, unlike the real metal; the moments lower that metal by about 10 meV per Pd atom), fcc Pt and fcc Al.", "No lower state came from starting with parallel spins."]}, "run_times": {"relaxation_and_ground_state": ["The learned potential PET-MAD, first guess at the structure, which DFT may not use (10 atoms): 16 s on 4 vCPUs (AMD EPYC).", "r²SCAN single point, 5 runs (10 atoms): from 9 s (192 k-points, light settings) to 16 s (486 k-points) on 4 vCPUs (AMD EPYC), summing to 67 s.", "r²SCAN relaxation (10 atoms, 196 k-points, 6 steps): 19 s on 4 vCPUs (AMD EPYC).", "r²SCAN relaxation (10 atoms, 486 k-points, 6 steps): 13 s on 16 vCPUs (AMD EPYC).", "r²SCAN single point with band energies (10 atoms, 256 k-points, bands at 126 k-points): 6 s on 16 vCPUs (AMD EPYC).", "r²SCAN single point with density of states (10 atoms, 147 k-points, 1,176-point k-mesh for the density of states): 13 s on 4 vCPUs (AMD EPYC).", "r²SCAN+SOC single point with density of states (10 atoms, 147 k-points, 1,176-point k-mesh for the density of states): 23 s on 16 vCPUs (AMD EPYC).", "Together these used 19 vCPU-minutes."]}}